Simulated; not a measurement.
{"fragment": "CH3CH2C", "formula": "C3H5", "face": "Pt(111)", "about": "Part of a network of reactions for the thermal atomic layer deposition of Pt on itself. The slab was cut from the crystal at rev-vdW-DF2's lattice (a = 3.954 Å), and is 6.8 Å thick, with its lowest 50% of atoms held. In rev-vdW-DF2's tests of this slab with Cl, CO and an adatom, a finer k-mesh than the energies' moved an energy of adsorption by up to 0.02 eV (1.5%), a wider cell (where the site was the same) by 0.03 eV (1.7%), and more held layers by 0.04 eV (2.7%), where the percentages are of those energies' mean size.", "method": "Plane-wave PAW DFT. rev-vdW-DF2 made the structures and vibrations, from starts that learned potentials proposed, and r²SCAN+rVV10, optB88-vdW and RPBE are single points on those structures. optB88-vdW is close kin to rev-vdW-DF2, so their agreement shows little, and RPBE has no dispersion, so it binds large fragments too weakly. A star marks what is adsorbed. Each fragment is alone in its cell on a clean face, where a film that grows is crowded and rough. Energies are electronic, with no zero-point energy unless they say so. The slab is Pt76, with its lowest 38 atoms held, in a cell of 1.29 nm² by 25 Å, with a dipole correction. Its k-mesh is 2×2 shifted for structures and 3×3 shifted for energies, which are extrapolated from a Gaussian smearing of 0.2 eV. Each energy had a search for lower electronic states. rev-vdW-DF2's also tested for a magnet, and the other methods have spin only where it found one. Free molecules and solids were relaxed in rev-vdW-DF2 too, in cells and meshes of their own, and each method has one cutoff for them and the slab. Atoms count as bonded within 1.22 times the sum of their covalent radii plus 0.1 Å, and hollows of different stacking aren't told apart. Wavenumbers are with the slab held still, so by the reduced mass the stretch of a bond to one of its atoms is too low, by up to about half where that atom is much the lighter.", "search": "The learned potential PET-MAD relaxed 112 starts, which were made by docking it at random sites. It then tried 64 changes to the lowest. Another learned potential relaxed 144 more starts. DFT relaxed 3 of the proposed structures.", "known_errors": ["Against 9 binding energies of H, O and small molecules on Ru, Rh and Ir, derived from measurements, the mean absolute error was 0.33 eV (29% of the mean size) in rev-vdW-DF2, 0.49 (43%) in r²SCAN+rVV10, 0.33 (29%) in optB88-vdW and 0.29 (25%) in RPBE. In rev-vdW-DF2, all of them were too strong. RPBE's error is mostly that of NH₃ and two alkanes, which it binds too weakly or not at all. In rev-vdW-DF2, 7 differences between them of over 0.2 eV (0.61 on average) were 25% off, and 100% had the right sign. So rev-vdW-DF2 missed our pass mark (0.2 eV and 25%, with differences under 50% off and 85% right in sign). Trends between faces are barely tested. No measured case had a halogen, a precursor or a large ligand, or was on Mo or a compound.", "A random 75 early fragments were searched again, about three times as hard and from another seed. In rev-vdW-DF2 that found a state over 0.1 eV lower (3% of a mean formation energy) in 6 of them, by at most 0.8 eV. The larger ones among them had had about 50 to 65 starts on PET-MAD, where later ones have 112."], "first_starts_that_became_something_else_on_PET-MAD": {"CH3CHCH*": 1}, "formation_energy_eV": {"reaction": "3 CH4(g) → CH3CH2C* + 3.5 H2(g)", "rev-vdW-DF2": 1.31, "r²SCAN+rVV10": 1.37, "optB88-vdW": 1.33, "RPBE": 2.3, "range": "0.99 eV, 63% of their mean size (0.06 eV without RPBE)", "signs": "agree"}, "in_rev-vdW-DF2": {"bonded": "C to 3 Pt", "bonds_to_the_slab_Å": {"C1–Pt(s)": [2.01, 2.01, 2.01]}, "own_bonds_Å": {"C1–C2": 1.49, "C2–H3": 1.1, "C2–H4": 1.1, "C2–C5": 1.54, "C5–H6": 1.1, "C5–H7": 1.1, "C5–H8": 1.1}, "bader_charge_e": -0.02, "bader_charges_e": {"C1": -0.21, "C2": 0.06, "H3": 0.04, "H4": 0.04, "C5": 0.03, "H6": 0.01, "H7": 0.01, "H8": 0.01}, "work_function_eV": {"clean": 5.95, "with_it": 5.43}, "d_band_centre_of_the_bonded_atoms_when_clean_eV": -2.18, "largest_move_of_a_slab_atom_Å": 0.14, "wavenumbers_cm-1": "48 96 144 240 244 401 456 567 753 914 1021 1026 1075 1219 1260 1353 1390 1435 1443 2914 2945 2948 3017 3025", "poses_and_their_eV_above_it_on_the_structures_mesh": [["C to 3 Pt", 0.0], ["C to 3 Pt", 0.1]], "structure_Å": "C1 0.00 0.00 1.28; C2 -0.01 0.00 2.77; H3 -1.06 -0.09 3.10; H4 0.35 0.99 3.11; C5 0.85 -1.11 3.39; H6 0.49 -2.10 3.07; H7 0.79 -1.06 4.49; H8 1.90 -1.01 3.09; Pt(s) 1.64 0.19 0.13; Pt(s) -0.66 -1.52 0.13; Pt(s) -0.99 1.32 0.14"}, "run_times": ["a search for a fragment's poses with the learned potential PET-MAD (84 atoms): 397 s on 16 vCPUs (AMD EPYC).", "relaxations with a learned potential, and not DFT (84 atoms): 18 s on one shared H100.", "rev-vdW-DF2 relaxation of a slab, 4 runs (76 to 84 atoms): 85 to 213 s each on 16 vCPUs (AMD EPYC, Intel Xeon).", "rev-vdW-DF2 single point on a slab, with a search for lower electronic states, 3 runs (76 to 84 atoms): 26 to 1,029 s each on 16 vCPUs (AMD EPYC, Intel Xeon).", "r²SCAN+rVV10 single point on a slab, with a search for lower electronic states, 2 runs (76 to 84 atoms): 201 to 806 s each on 16 vCPUs (AMD EPYC, Intel Xeon).", "optB88-vdW single point on a slab, with a search for lower electronic states, 2 runs (76 to 84 atoms): 106 to 301 s each on 16 vCPUs (AMD EPYC, Intel Xeon).", "RPBE single point on a slab, with a search for lower electronic states, 2 runs (76 to 84 atoms): 88 to 98 s each on 16 vCPUs (AMD EPYC, Intel Xeon).", "rev-vdW-DF2 force constants of an adsorbate by finite differences in the DFT code, 2 runs (84 atoms): 704 to 1,786 s each on 16 vCPUs (Intel Xeon)."]}